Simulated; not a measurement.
{"formula": "Bi3O2Se3", "space_group": "I4/mmm", "property": "refractive index and optical absorption", "method": {"name": "r²SCAN with spin–orbit coupling, by independent particles, with the shift that would give HSE06's gap without the coupling, and without excitons, local fields or phonons", "program": "dft", "known_error": "In our tests it missed 15 measured gaps of compounds of Tl, Pb or Bi by 0.4 eV on average, mostly too low, and eight refractive indices were 4% too high."}, "notes": ["Each transition is smeared by 0.1 eV, which limits how well an onset is placed.", "The remaining notes are on the crystal's structure and ground state.", "The ground state's two gaps alone don't show whether spin–orbit coupling has inverted the bands.", "Without spin–orbit coupling, the gap in r²SCAN+rVV10 of a compound of Pb, Bi or Po can be far wider than the real one, as it is in PbTe and Bi₂Te₃.", "With spin–orbit coupling a gap in r²SCAN+rVV10 is usually too narrow, unless the bands are inverted, so it needn't be nearer the real one than the gap without."], "caution": "Some of these results are doubtful; see the notes after them.", "structure": {"cell": {"a": 4.017, "c": 44.73}, "sites": [["Bi", "4e", 0, 0, 0.0579], ["Bi", "4e", 0, 0, 0.2049], ["Bi", "4e", 0, 0, 0.3869], ["O", "8g", 0, 0.5, 0.0856], ["Se", "4e", 0, 0, 0.146], ["Se", "4e", 0, 0, 0.2825], ["Se", "4e", 0, 0, 0.4738]], "relaxed_in": "r²SCAN+rVV10", "starting_structure": "a calculated one, made by putting other elements into a structure from the Materials Project or the Crystallography Open Database and relaxing it with the learned potential PET-OMat"}, "values": {"refractive_index_at_long_wavelengths": 4.21, "electronic_permittivity": 18.1, "refractive_index_at_589_nm": 3.63, "refractive_index_at_589_nm_by_polarisation": {"across c": 3.58, "along c": 3.71}, "birefringence_at_long_wavelengths": 1.322, "birefringence_at_589_nm": 0.128, "abbe_number": null, "onset_of_direct_absorption_at_1_per_μm_eV": 0.58, "onset_above_band_gap_eV": 0.16, "onset_of_direct_absorption_at_10_per_μm_eV": 1.35, "direct_absorption_at_589_nm_per_μm": 42, "efficiency_of_an_ideal_solar_cell_0.5_μm_thick_by_direct_absorption_percent": 10.4}, "ground_state": {"method": "r²SCAN+rVV10", "program": "dft", "energy_above_hull_meV_per_atom": 39, "magnetic_order": "none"}, "notes_on_the_results": {"notes": ["Every transition is moved up by 0.29 eV, which without the coupling would make the least direct gap 0.91 eV, as in HSE06. The coupling narrows r²SCAN's least direct gap by 0.47 eV, to 0.15 eV, which the shift makes 0.44 eV. It narrows r²SCAN's band gap by 0.47 eV, and the same change turns the 0.89 eV in HSE06 into 0.42 eV.", "Some polarisation reaches 1 per μm at 0.56 eV, and at 1.00 eV all of them do, a spread of 0.44 eV. By axis, it is first reached at 0.56 eV across c and 1.00 eV along c.", "Up to 7 eV, the mean ε₂, smoothed, has a peak of 18 at 1.9 eV.", "Light of 589 nm lies above the direct gap, so the index there is the real part of a complex one, which we haven't tested and which can change fast with the wavelength. The mean index doesn't rise from 656 nm to 486, where it is 4.25 and 2.97, so it has no Abbe number.", "The mean indices, the absorption, its onsets and the efficiency are from n and k averaged over the three principal polarisations, whose permittivities are the eigenvalues of the complex tensor. The electronic permittivity is the mean of those eigenvalues in the static limit, and so needn't be the mean index squared. At 589 nm the three polarisations have indices of 3.58, 3.58 and 3.71, and coefficients 4πk/λ of 55, 55 and 17 per μm. Where the polarisations differ much, a real film or powder can be far from their mean, depending on its grains' size and orientation.", "Sunlight (AM1.5G) offers 66.8 mA/cm² above the band gap of 0.42 eV, of which a film 500 nm thick on a mirror, with no reflection at its front, absorbs 64.4. With only the radiative loss of a perfect absorber with that gap, a film's efficiency would be 10.4%. That is as uncertain as the absorption near the edge.", "Without the coupling, by the same functional and shift, absorption would reach 1 per μm at 1.25 eV, which is 0.36 eV above its band gap of 0.89 eV; the spread between polarisations would be 0.27 eV; at 589 nm the absorption would be 36 per μm and the index 4.18; a film's efficiency would be 21.4%.", "Local fields would lower the index and the absorption most for light polarised perpendicular to its layers. In our tests on four layered semiconductors, that index less the one within the layers was 0.2 to 0.6 too high, so a large birefringence may be half the real one, and a small one many times too small or of the wrong sign. The shift exceeds the unshifted direct gap with the coupling, so the strength of the absorption near the edge is uncertain."]}, "run_times": {"this_property": ["r²SCAN single point, 2 runs (16 atoms): 11 s (49 k-points) and 18 s (121 k-points) on 4 vCPUs (AMD EPYC).", "r²SCAN single point with band energies, 2 runs (16 atoms, 81 k-points): 10 s (bands at 40 k-points) and 11 s (bands at 61 k-points) on 16 vCPUs (AMD EPYC).", "r²SCAN single point with band energies, 4 runs (16 atoms, 81 k-points): from 19 s (bands at 26 k-points) to 23 s (bands at 20 k-points) on 4 vCPUs (AMD EPYC), summing to 87 s.", "HSE06 single point with band energies (16 atoms, 49 k-points, bands at 3 k-points): 37 s on 16 vCPUs (AMD EPYC).", "r²SCAN+SOC single point with band energies (16 atoms, 49 k-points, with a search for the band edges over many further k-points): 30 s on 16 vCPUs (AMD EPYC).", "r²SCAN+SOC ground state and band symmetries (16 atoms, 6×6×6 k-mesh): 2.7 min on 16 vCPUs (AMD EPYC).", "r²SCAN+SOC single point with independent-particle optics (16 atoms, 81 k-points, 2,187-point k-mesh for the optics, 136 empty bands): 35 min on 32 vCPUs (AMD EPYC).", "r²SCAN single point with independent-particle optics (16 atoms, 81 k-points, 2,187-point k-mesh for the optics, 68 empty bands): 3.6 min on 16 vCPUs (AMD EPYC).", "r²SCAN single point with independent-particle optics (16 atoms, 121 k-points, 68 empty bands): 10 min on 4 vCPUs (AMD EPYC).", "Together these used 22 vCPU-hours."]}}